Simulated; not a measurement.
{"formula": "HfGeTe4", "space_group": "Cmc2_1", "property": "vacancy", "of": {"defect": "Te vacancy", "site": ["Te", "4a", 0, 0.4805, 0.4696], "charge": 0}, "method": {"name": "r²SCAN+rVV10 supercell, relaxed in a fixed cell", "program": "dft", "known_error": "In 25 pure metals the vacancy's energy was 0.3 eV from the measured one on average and up to 1.1 eV off, and five vacancies other than O's in compounds with a gap were 0.2 to 1.1 eV too low; no alloy or metallic compound was checked, and of magnetic compounds only two oxides, whose O vacancies were 0.3 and 0.9 eV too high."}, "notes": ["It is in a supercell of 60 atoms that repeats every 11.0 Å.", "In the compound the chemical potential of Te is at most its element's, and wherever it is lower, the vacancy costs less by as much.", "Only the neutral defect was calculated, though in a crystal with a gap a charged one may cost less.", "An element's sites are numbered in the order in which the structure lists them.", "The values leave out spin–orbit coupling.", "The remaining notes are on the crystal's structure and ground state.", "With spin–orbit coupling a gap in r²SCAN+rVV10 is usually too narrow, so it needn't be nearer the real one than the gap without."], "caution": "The crystal's structure or ground state is in some doubt; see the notes after the results.", "values": {"formation_energy_with_its_atom_put_in_its_element_eV": 0.62, "the_same_with_no_atom_moved_eV": 1.23, "element_as": "trigonal Te (space group P3_121)", "change_of_net_moment_muB": 0.0}, "structure": {"cell": {"a": 3.996, "b": 16.154, "c": 11.028}, "sites": [["Hf", "4a", 0, 0.1531, 0], ["Ge", "4a", 0, 0.2716, 0.1893], ["Te", "4a", 0, 0.1208, 0.7276], ["Te", "4a", 0, 0.2231, 0.4237], ["Te", "4a", 0, 0.3982, 0.6869], ["Te", "4a", 0, 0.4805, 0.4696]], "relaxed_in": "r²SCAN+rVV10", "starting_structure": "a measured one from the Crystallography Open Database"}, "ground_state": {"method": "r²SCAN+rVV10", "program": "dft", "energy_above_hull_meV_per_atom": 0, "magnetic_order": "none"}, "notes_on_the_results": {"notes": ["Of the sites that DFT relaxed, the cheapest is Te4.", "Relaxing moves the nearest atoms: 1 Te by 0.80 Å inwards; 2 Hf by 0.12 Å outwards.", "The crystal's gap in r²SCAN+rVV10 is 0.49 eV, and the vacancy leaves no level deep in it, and no free electrons or holes.", "A learned potential (PET-OMat) gave DFT its first guesses, and found no other low minimum by pushing the atoms around this vacancy. From the undistorted crystal, DFT reached the same energy. Also relaxed: Te3, at the same energy (its largest move is Te's 1.93 Å). Further sites were relaxed only with that potential, which puts Te1 and Te2 higher, though it can misrank them.", "The remaining notes are on the crystal's structure and ground state.", "In r²SCAN+rVV10, a gap as narrow as this crystal's is often half the real one, or less."]}, "run_times": {"this_property": ["The learned potential PET-OMat, relaxations of a supercell with a vacancy (59 atoms, 4 defect positions): 40 s on 16 vCPUs (AMD EPYC).", "r²SCAN+rVV10 relaxation in a fixed cell, 5 runs (8 k-points): from 47 s (59 atoms, 6 steps) to 1.7 min (59 atoms, 13 steps) on 16 vCPUs (AMD EPYC), summing to 5.7 min.", "r²SCAN+rVV10 single point, 12 runs (59 atoms): from 32 s (8 k-points) to 80 s (24 k-points) on 16 vCPUs (AMD EPYC), summing to 12 min.", "r²SCAN+rVV10 single point, 2 runs (12 atoms): 17 s (40 k-points) and 20 s (120 k-points) on 4 vCPUs (AMD EPYC).", "Together these used 5.1 vCPU-hours.", "Its runs, timed or not, include those on the perfect crystal, but not any shared ones behind its element's energy."]}}